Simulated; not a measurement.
{"formula": "Rh4Pt", "space_group": "Immm", "property": "Bader charges", "method": {"name": "r²SCAN, with Bader's analysis of the density", "program": "our DFT code", "known_error": "In our tests on over 100 crystals, our DFT code's and VASP's mean charges of an element differed by 0.01 e in the median, and by about 0.3 e at most, in perchlorates, where our DFT code's match a calculation with all the electrons."}, "notes": ["Sites are numbered by element in the order of the structure's list, and are given only where an element's atoms differ by 0.05 e or more.", "A Bader charge is not an oxidation state: in a salt it's usually smaller, and in an alloy it also counts how the atoms share the space.", "Our own script averages the atoms' charges, and gives any maximum of the density on a bond between two like atoms of a non-metal or metalloid to those atoms.", "Electrons between the atoms, as in an electride, count as an atom's unless the density has a maximum there.", "The values leave out spin–orbit coupling.", "The remaining notes are on the crystal's structure and ground state.", "Another structure of this formula, one from Alexandria in space group I4/m, lies 6 meV per atom below the crystal."], "values": {"mean_charges_e": {"Rh": 0.06, "Pt": -0.26}, "charges_of_unlike_sites_e": {"Rh1": 0.03, "Rh2": 0.09}, "mean_basin_volumes_Å3": {"Rh": 13.6, "Pt": 15.6}}, "structure": {"cell": {"a": 2.706, "b": 3.825, "c": 13.557}, "sites": [["Rh", "4i", 0, 0, 0.2011], ["Rh", "4i", 0, 0, 0.3974], ["Pt", "2a", 0, 0, 0]], "relaxed_in": "r²SCAN", "starting_structure": "a calculated one from the Alexandria database"}, "ground_state": {"method": "r²SCAN", "program": "our DFT code", "energy_above_hull_meV_per_atom": 7, "magnetic_order": "none"}, "run_times": {"this_property": ["Our DFT code, r²SCAN single point with Bader charges (5 atoms, 1,280 k-points): 23 s on 4 vCPUs (AMD EPYC)."]}}